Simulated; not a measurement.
{"formula": "Ba3Zr2VO9", "space_group": "C2/m", "property": "refractive index and optical absorption", "method": {"name": "r²SCAN+U by independent particles, moved to HSE06's gap, without excitons, local fields, phonons or spin–orbit coupling", "program": "dft", "known_error": "We have no test on magnets, and in our tests on 54 other crystals with direct gaps over 1.2 eV, it missed the refractive index measured below the gap by 3% on average."}, "notes": ["The onsets share the error of HSE06's gap. In our tests on seven magnetic oxides of Ti or V, HSE06's gap was 0.9 to 2.2 eV wider than the measured one.", "The remaining notes are on the crystal's structure and ground state.", "r²SCAN+U can choose the wrong magnetic order, or give one to a crystal that really has none.", "A U can give moments to a compound with one d electron that really has none, as it does the metal SrVO₃, and VO₂, whose ions really pair.", "With a U, an order of the d orbitals can distort a crystal far more than it really does."], "caution": "Some of these results are doubtful; see the notes after them.", "structure": {"cell": {"a": 10.038, "b": 5.851, "c": 7.137, "beta": 90.82}, "sites": [["Ba", "2a", 0, 0, 0], ["Ba", "4i", 0.334, 0, 0.3362], ["Zr", "4i", 0.3341, 0, 0.826], ["V", "2c", 0, 0, 0.5], ["O", "2b", 0, 0.5, 0], ["O", "4e", 0.25, 0.25, 0], ["O", "4i", 0.1522, 0, 0.6569], ["O", "8j", 0.0844, 0.2442, 0.3409]], "relaxed_in": "r²SCAN+U (U = 1 eV on V)", "starting_structure": "a calculated one from the Alexandria database"}, "values": {"refractive_index_at_long_wavelengths": 2.11, "electronic_permittivity": 4.43, "refractive_index_at_589_nm": 2.16, "refractive_index_at_589_nm_by_polarisation": {"at 36° from c": 2.14, "along b": 2.14, "at 37° from a": 2.2}, "birefringence_at_long_wavelengths": 0.057, "birefringence_at_589_nm": 0.069, "abbe_number": null, "onset_of_direct_absorption_at_1_per_μm_eV": 4.09, "onset_above_band_gap_eV": 1.44, "onset_of_direct_absorption_at_10_per_μm_eV": 4.42, "direct_absorption_at_589_nm_per_μm": 0, "efficiency_of_an_ideal_solar_cell_0.5_μm_thick_by_direct_absorption_percent": 0.5}, "ground_state": {"method": "r²SCAN+U", "program": "dft", "energy_above_hull_meV_per_atom": 28, "magnetic_order": "antiferromagnetic"}, "notes_on_the_results": {"notes": ["Every transition is moved up by 1.52 eV, which makes the least direct gap 2.72 eV, as in HSE06. The band gap in HSE06 is 2.65 eV, and without phonons nothing is absorbed between the two.", "The transition across r²SCAN+U's least direct gap is forbidden or nearly so: its Kane energy 2|p|²/m is under 0.01 eV. No transition at that point up to 3.0 eV higher has a mean Kane energy of 1 eV.", "Direct absorption that is under 1 per μm, but can still matter in a thick piece, begins at the least direct gap of 2.72 eV.", "Some polarisation reaches 1 per μm at 4.04 eV, and at 4.18 eV all of them do, a spread of 0.14 eV. The first polarisation lies at 30° from a and the last at 46° from b, 84° apart.", "Up to 10 eV, the mean ε₂, smoothed, has peaks of 2.5 at 5.1 eV and 7.1 at 7.9 eV.", "The mean index rises by 0.0422 from 656 to 486 nm, for an Abbe number of 27.5, which doesn't count, since the crystal absorbs at or near those wavelengths.", "Sunlight (AM1.5G) offers 4.5 mA/cm² above the band gap of 2.65 eV, of which a film 500 nm thick on a mirror, with no reflection at its front, absorbs 0.2 by direct transitions. With only the radiative loss of a perfect absorber with that gap, a film's efficiency would be 0.5%. That is as uncertain as the absorption near the edge.", "The shift exceeds the gap that it corrects, so the strength of the absorption near the edge is uncertain. Where that absorption is strong, the index is uncertain too, even at long wavelengths. In a magnet one shift for all transitions is crude, and those within an ion's own shell, which colour many such crystals, are missing.", "The remaining notes are on the crystal's structure and ground state.", "The crystal's relaxation began in space group P-3m1 with 15 atoms in the primitive cell, and didn't keep that symmetry.", "The lowest calculated mixture of competing phases rests on the fitted energy of V, with which that metal's compounds are usually off by 0.1 eV for each of its atoms, and seldom by over 0.3. Alloys and other metal-rich compounds of V are left out in r²SCAN+U, and one of them might lower the mixture."]}, "run_times": {"this_property": ["HSE06 single point with band energies (30 atoms, 18 k-points, bands at 8 k-points, spin-polarised): 2.9 min on 16 vCPUs (AMD EPYC).", "r²SCAN+U single point with independent-particle optics, 2 runs (30 atoms, 120 k-points, spin-polarised): 3.4 min (1 k-point for the optics, 99 empty bands) and 1.8 h (150 empty bands) on 16 vCPUs (AMD EPYC).", "Together these used 31 vCPU-hours."]}}